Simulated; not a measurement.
{"formula": "Ag2HgGeTe2S2", "space_group": "C2", "property": "doping limits", "method": {"name": "r²SCAN+rVV10 supercells of the charged native defects, at one k-point, corrected for their size, and set against HSE06's band edges", "program": "VASP 6.6.1, with our DFT code for the band edges and the permittivity, and pydefect 0.10.1 for the correction", "known_error": "Where two crystals' limits differed by 0.75 eV or more, the one with the lower value had reached the higher measured carrier density in 26 of 26 p-type pairs, mostly against three oxides, and 36 of 47 n-type ones, and in wide gaps the limits can be too hopeful by 0.7 eV or more."}, "notes": ["A limit is the Fermi level at which the first of these native defects costs nothing, and says nothing of whether a dopant dissolves or is shallow.", "The remaining notes are on the crystal's structure and ground state.", "r²SCAN+rVV10 puts Cu's and Ag's filled d levels too high, so such a compound's gap is typically 0.6 to 1.1 eV too narrow, and can close.", "With spin–orbit coupling a gap in r²SCAN+rVV10 is usually too narrow, so it needn't be nearer the real one than the gap without."], "structure": {"cell": {"a": 13.286, "b": 5.929, "c": 5.912, "beta": 114.69}, "sites": [["Ag", "4c", 0.245, 0, 0.3191], ["Hg", "2a", 0, 0.4226, 0], ["Ge", "2b", 0, 0.9197, 0.5], ["Te", "4c", 0.139, 0.1829, 0.8427], ["S", "4c", 0.1063, 0.7268, 0.3582]], "relaxed_in": "r²SCAN+rVV10", "starting_structure": "a calculated one from the Open Quantum Materials Database"}, "values": {"host_band_gap_eV": 0.86, "p_type_limit_above_valence_band_eV": 0.18, "n_type_limit_below_conduction_band_eV": 0.1, "growth_for_these_limits": "the best for each doping"}, "ground_state": {"method": "r²SCAN+rVV10", "program": "our DFT code", "energy_above_hull_meV_per_atom": 47, "magnetic_order": "none"}, "notes_on_the_results": {"notes": ["The limits are from vacancies of Ag, Hg, Ge, Te and S; interstitial Ag, Hg, Ge, Te and S; the antisites S on Ag, S on Hg, S on Ge, Te on Ag, Te on Hg, Te on Ge, Ag on S, Ag on Te, Hg on S, Hg on Te, Hg on Ag, Ge on Ag, Ge on Hg, Ag on Hg, Hg on Ge, Ge on S and Ge on Te. Net charges are in brackets, with any spin. With its electrons paired, each is taken at its usual charges, or, if it has none, at growing charges of both signs, up to one that is too great for it, and beyond 4 only as far as its ions' full charges lead. Unpaired electrons are tried where one of those states has a level for them. A listed state needn't be the defect's stable one anywhere in the gap, and at a high charge may include carriers that the host traps beside it. The supercell has 48 atoms, and its images lie 11.2 Å apart. There, at one mean-value k-point, away from Γ, VASP relaxed 104 defect structures with PBEsol, and then, with r²SCAN+rVV10, each defect's best at each charge that it held. A relaxation stops, often at its first step in the second functional, once it is predicted to gain under 4 meV more in the first or 8 meV in the second, and that gain is counted. One that runs out of steps may have up to 50 meV left. The size correction (after Kumagai and Oba) uses a static permittivity of 12.4 to 16.5 by axis, from our DFT code's perturbation theory with r²SCAN. That functional gives this crystal a direct gap of only 0.45 eV, so the permittivity is a rough one, from a coarse k-mesh that avoids the points of high symmetry.", "Aligned by the mean electrostatic potential, HSE06's valence-band top lies 0.31 eV below r²SCAN+rVV10's, and its conduction-band bottom 0.15 eV above r²SCAN+rVV10's, whose gap is 0.40 eV with the supercell's settings. These values leave out spin–orbit coupling, which narrows the ground state's gap by 0.11 eV. The chemical potentials are bounded by the crystal's competing phases, calculated in our DFT code with r²SCAN+rVV10 at 0 K. Any lower form of its own formula is ignored. These energies put the crystal 47 meV per atom above its competing phases of other formulas, so it is taken as level with them, which narrows the chemical potentials' range or fixes them.", "p-type limit: 0.18 eV, counted from the valence-band top into the gap. With the Fermi level there, Hg on Ag (+) costs nothing. By HSE06's edges that is too near the edge to tell whether p-type doping is hindered. This is with chemical potentials, counted from the elements at 0 K, of −0.12 eV for Ag, −0.32 eV for Hg, −0.67 eV for Ge, 0.00 eV for Te and −0.27 eV for S, in equilibrium with elemental Te, solid Ag₂Te from the Materials Project, solid GeS₂ from the Materials Project, solid HgTe from the Materials Project and solid Ag₈GeS₆ from the Materials Project.", "In that growth, with the Fermi level at the valence-band top, the formation energies, in the order in which the donors would pin it, are −0.18 eV for Hg on Ag (+), 0.64 eV for Ge on Ag (3+), 0.26 eV for interstitial Ag (+), 0.62 eV for Ge on Hg (2+), 0.66 eV for Hg on S (2+), 0.71 eV for Te on Ge (2+), 0.79 eV for Ge on Ag (2+, spin 1/2), 1.22 eV for Te on Ag (3+), 0.82 eV for interstitial Hg (2+), 0.84 eV for Te on Ag (2+, spin 1/2), 0.99 eV for interstitial Ge (2+), 1.04 eV for the Te vacancy (2+), 0.63 eV for Te on Ag (+), 0.69 eV for Ge on Ag (+), 1.39 eV for S on Ge (2+), 1.43 eV for Hg on Te (2+), 1.75 eV for the S vacancy (2+), 1.76 eV for Te on Hg (2+), 0.90 eV for Ag on S (+), 0.95 eV for Ge on Hg (+, spin 1/2), 0.99 eV for Hg on S (+, spin 1/2), 1.17 eV for S on Ag (+), 1.30 eV for interstitial Hg (+, spin 1/2), 1.35 eV for Hg on Te (+, spin 1/2), 1.55 eV for the S vacancy (+, spin 1/2), 1.61 eV for the Te vacancy (+, spin 1/2), 1.73 eV for S on Ge (+, spin 1/2) and 2.06 eV for Ag on Te (+). Where a defect costs more at a greater charge, by these energies it never takes that charge with the Fermi level in the gap. Hg on Ag (+) has 2 S at 2.54 to 2.65 Å and 2 Te at 2.78 to 2.82 Å, where Ag had 2 S at 2.49 to 2.53 Å and 2 Te at 2.79 to 2.84 Å, and lies 0.3 Å off the site.", "n-type limit: 0.10 eV, counted from the conduction-band bottom into the gap. With the Fermi level there, Ag on Hg (−) costs nothing. By HSE06's edges that is too near the edge to tell whether n-type doping is hindered. This is with chemical potentials, counted from the elements at 0 K, of 0.00 eV for Ag, −0.08 eV for Hg, −0.18 eV for Ge, −0.24 eV for Te and −0.51 eV for S, in equilibrium with elemental Ag, solid Ag₂Te from the Materials Project, solid GeS₂ from the Materials Project, solid HgTe from the Materials Project and solid Ag₈GeS₆ from the Materials Project.", "In that growth, with the Fermi level at the conduction-band bottom, the formation energies, in the order in which the acceptors would pin it, are −0.10 eV for Ag on Hg (−), −0.02 eV for the Ag vacancy (−), 0.61 eV for the Hg vacancy (2−), 0.77 eV for Hg on Ge (2−), 0.99 eV for the S vacancy (2−), 0.99 eV for the Te vacancy (2−), 1.15 eV for Hg on Te (2−), 1.79 eV for Ag on Te (3−), 1.26 eV for Ge on Te (2−), 2.92 eV for the Ge vacancy (4−), 2.43 eV for the Ge vacancy (3−, spin 1/2), 2.56 eV for Ag on S (3−), 0.88 eV for Hg on Ge (−, spin 1/2), 1.82 eV for Hg on S (2−), 1.84 eV for Ge on S (2−), 2.03 eV for Ag on Te (2−, spin 1/2), 1.10 eV for Ag on Te (−), 1.11 eV for the S vacancy (−, spin 1/2), 1.11 eV for Hg on Te (−, spin 1/2), 1.17 eV for Ag on S (−), 1.32 eV for Ge on Te (−, spin 1/2), 2.77 eV for interstitial S (2−), 1.39 eV for the Te vacancy (−, spin 1/2), 1.47 eV for Ge on S (−, spin 1/2), 1.61 eV for Hg on S (−, spin 1/2) and 2.58 eV for interstitial S (−, spin 1/2). Where a defect costs more at a greater charge, by these energies it never takes that charge with the Fermi level in the gap. For a lower form of interstitial S (2−), interstitial Te (2−), Hg on S (4−) and Hg on Te (4−) there is only a rough estimate from PBEsol, by which each would pin the Fermi level later. Ag on Hg (−) has 2 S at 2.63 Å and 2 Te at 2.77 Å, where Hg had 2 S at 2.69 Å and 2 Te at 2.78 Å.", "Interstitial Ge (4+), interstitial Ge (3+), S on Ag (3+), S on Ag (2+), S on Hg (4+), S on Hg (2+), S on Hg (3+), S on Hg (+), Te on Hg (4+), Te on Hg (+), Te on Hg (3+), Te on Ge (+), Ag on S (3+), Ag on S (2+), Ag on Te (3+), Ag on Te (2+), Hg on S (4+), Hg on S (3+), Hg on Te (4+) and Hg on Te (3+) are left out, since each doesn't hold that charge here, and takes electrons from the valence band or from distant atoms. Ag on S (2−) is left out, since it doesn't hold that charge here, and gives electrons to the conduction band or to distant atoms. Whether a defect holds a charge was tested only in PBEsol or r²SCAN, so a state that is left out might be held with the Fermi level between r²SCAN's band edge and HSE06's. Both limits lie beyond r²SCAN's own band edges, so such a state could pin the Fermi level sooner. A hole or an electron in a wide orbital that is made of a band's own states is taken to move with that band's edge from r²SCAN to HSE06. The formation energies above include that change, which is 0.61 eV for the S vacancy (2+), 0.31 eV for the S vacancy (+, spin 1/2), 0.61 eV for Te on Ag (3+), 0.31 eV for Te on Ag (2+, spin 1/2), 0.61 eV for Te on Hg (2+), 0.61 eV for Ag on Te (+), 0.61 eV for Hg on Te (2+), 0.31 eV for Hg on Te (+, spin 1/2), 0.31 eV for the S vacancy (−, spin 1/2), 0.31 eV for the Te vacancy (−, spin 1/2), 0.31 eV for Ag on S (3−), 0.31 eV for Ag on Te (2−, spin 1/2) and 0.15 eV for Hg on S (−, spin 1/2)."]}, "run_times": {"this_property": ["Our DFT code, r²SCAN single point, 2 runs (8 atoms): 6 s (48 k-points) and 11 s (200 k-points) on 4 vCPUs.", "Our DFT code, r²SCAN single point with band energies, 4 runs (8 atoms): from 11 s (120 k-points, bands at 10 k-points) to 35 s (120 k-points, bands at 179 k-points) on 4 vCPUs (Intel Xeon), summing to 83 s.", "Our DFT code, HSE06 single point with band energies (8 atoms, 75 k-points, bands at 3 k-points): 81 s on 16 vCPUs (AMD EPYC).", "Our DFT code, HSE06 single point (8 atoms, 75 k-points): 70 s on 16 vCPUs (AMD EPYC).", "Our DFT code, r²SCAN DFPT permittivity and Born charges with their ground state (8 atoms, 42 k-points): 4.3 min on 4 vCPUs (Intel Xeon 6975P-C).", "Our DFT code, r²SCAN DFPT Γ-point phonons with their ground state (8 atoms, 42 k-points): 33 min on 4 vCPUs (Intel Xeon 6975P-C).", "pydefect, finite-size charge corrections, 158 runs: 2 to 4 s each on 4 vCPUs, summing to 7.7 min.", "Its runs, timed or not, include those on the perfect crystal, and any on an element, but not those behind its hull of competing phases."]}}